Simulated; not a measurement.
{"formula": "Ag2Co3(P2O7)2", "space_group": "P-1", "property": "magnetic ground state among collinear orders", "method": {"name": "r²SCAN+U (U = 2.3 eV on Co)", "program": "dft", "known_error": "On oxides and halides with a U in our tests, it told rightly whether a magnet has a net moment or is an antiferromagnet in 158 of 184, missed measured ordered moments by 0.3 μB on average, and gave an order to 10 of 11 that really have none. Its competing phases and elements may have used one too. Put on one zero, their energies agreed within 0.13 meV per atom in nine of ten, but about one magnetic run in fifty ended in another state."}, "notes": ["The moments are spins alone, and a site's is that within a sphere whose radius is about 0.4 of its atom's shortest bond.", "A label such as Co1 counts that element's sites, in the structure's order.", "In our tests on oxides, the gap in r²SCAN with a U missed measured ones by 0.5 eV on average, and was about as often too wide as too narrow."], "caution": "Some of these results are doubtful; see the notes after them.", "structure": {"cell": {"a": 5.326, "b": 6.421, "c": 16.422, "alpha": 81.02, "beta": 81.14, "gamma": 72.78}, "sites": [["Ag", "2i", 0.1067, 0.2689, 0.4767], ["Ag", "2i", 0.4052, 0.7309, 0.6315], ["Co", "2i", 0.0263, 0.6393, 0.3011], ["Co", "2i", 0.2015, 0.2824, 0.0872], ["Co", "2i", 0.2336, 0.9581, 0.841], ["P", "2i", 0.1791, 0.1031, 0.2793], ["P", "2i", 0.2932, 0.7818, 0.0418], ["P", "2i", 0.3622, 0.4261, 0.8248], ["P", "2i", 0.4217, 0.761, 0.4138], ["O", "2i", 0.0175, 0.0239, 0.727], ["O", "2i", 0.0397, 0.3073, 0.3226], ["O", "2i", 0.1192, 0.9855, 0.0809], ["O", "2i", 0.1588, 0.6029, 0.0499], ["O", "2i", 0.1742, 0.6494, 0.8438], ["O", "2i", 0.2134, 0.2849, 0.7959], ["O", "2i", 0.2816, 0.3463, 0.593], ["O", "2i", 0.2605, 0.613, 0.3977], ["O", "2i", 0.3066, 0.8678, 0.4927], ["O", "2i", 0.351, 0.1411, 0.1988], ["O", "2i", 0.3957, 0.5519, 0.2317], ["O", "2i", 0.3957, 0.9577, 0.3383], ["O", "2i", 0.4098, 0.8417, 0.9531], ["O", "2i", 0.4427, 0.3009, 0.9131]], "relaxed_in": "r²SCAN+U (U = 2.3 eV on Co)", "starting_structure": "a measured one from the Crystallography Open Database"}, "values": {"magnetic_order": "antiferromagnetic", "kind_of_order_is_decided_in_this_method": false, "net_moment_μB_per_formula_unit": 0.0, "site_moments_μB": {"Co1": [2.65, -2.65], "Co2": [2.6, -2.6], "Co3": [2.65, -2.65], "O3": [0.04, -0.04], "O5": [0.04, -0.04], "O10": [0.04, -0.04], "O13": [0.05, -0.05]}, "list_of_orders": [{"order": "spins opposed in none of the Co2–Co3 pairs at 3.14 Å, none of the Co1–Co3 pairs at 3.32 Å, all of the Co1–Co2 pairs at 4.32 Å and all of the Co1–Co1 pairs at 6.48 Å", "energy_meV_per_magnetic_atom": -1.7}, {"order": "spins opposed in none of the Co2–Co3 pairs at 3.14 Å, none of the Co1–Co3 pairs at 3.32 Å, all of the Co1–Co2 pairs at 4.32 Å and none of the Co1–Co1 pairs at 6.48 Å", "energy_meV_per_magnetic_atom": -1.7}, {"order": "spins opposed in all of the Co2–Co3 pairs at 3.14 Å, none of the Co1–Co3 pairs at 3.32 Å, none of the Co1–Co2 pairs at 4.32 Å and all of the Co1–Co1 pairs at 6.48 Å", "energy_meV_per_magnetic_atom": -1.6}, {"order": "the ground state's order (spins opposed in none of the Co2–Co3 pairs at 3.14 Å, all of the Co1–Co3 pairs at 3.32 Å, all of the Co1–Co2 pairs at 4.32 Å and all of the Co1–Co1 pairs at 6.48 Å)", "energy_meV_per_magnetic_atom": -1.6}, {"order": "parallel spins", "energy_meV_per_magnetic_atom": 0}]}, "ground_state": {"method": "r²SCAN+U", "program": "dft", "energy_above_hull_meV_per_atom": 0}, "notes_on_the_results": {"notes": ["By their coarse meshes of k-points, the list's energies can be several meV off.", "The magnetic order is undecided, since the lowest states are too close to rank with confidence. One of them has a net moment of 3.0 μB per formula unit, and the values are for another. Spins are parallel out to 3.26 Å, and opposed in all of the Co1–Co3 pairs at 3.32 Å and in all of the Co2–Co2 pairs at 4.06 Å.", "This is the lowest state found from 42 collinear starts. The list's distances and energies, per Co, are from rougher runs with fewer k-points, on the structure relaxed from parallel spins. With the full k-points, and relaxed only where that promised a gain, this state lies 1.6 meV per Co below parallel spins. Relaxing this order promised next to no gain, so its structure is the one to which the parallel start relaxed. The order that is lowest in the list has no final run to set against this one, so the pattern of the opposed spins is in doubt. In the rougher runs, an opposed order at −1.0 meV per Co has a gap in r²SCAN+U that is 0.11 eV wider than parallel spins'. The list leaves out further states, from −1.6 up.", "The electrons with a U may settle in several states, and this is the lowest that a search found in this cell."]}}